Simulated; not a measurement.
{"formula": "TmPtSi", "space_group": "Pnma", "property": "surface energy and work function", "of": {"face": "(1 0 0)", "termination": "half a plane of Tm, with Si at 1.32 Å, Pt at 1.41 Å, Pt at 2.08 Å, Si at 2.18 Å and 2 Tm at 3.47 Å beneath it as cut"}, "method": {"name": "r²SCAN on a slab", "program": "our DFT code", "known_error": "In our r²SCAN tests, work functions were 0.2 eV too low on average and up to 0.7 (37 faces of 16 crystals), and five elements' mean surface energies within 21% of measurement; compounds' are untested."}, "notes": ["The surface stress is rough: in our test on one face of a metal, it went from 0.8 to 1.9 N/m with the mesh and the thickness.", "The cut leaves half of one plane on each side, and a face that ends in a whole plane can have very different values.", "The cut breaks 19.2 Tm–Pt (2.94 to 2.97 Å), 19.2 Tm–Si (3.11 to 3.13 Å), 12.8 Tm–Tm (3.52 to 3.66 Å) and 6.4 Pt–Si (2.68 Å) bonds per nm², for the two new faces together.", "The slab is bare and stoichiometric. A learned potential (PET-OMat) chose its cut and starting positions, from which r²SCAN relaxed it. A reconstruction may have been missed, and no other thickness was tried.", "The values leave out spin–orbit coupling.", "The remaining notes are on the crystal's structure and ground state.", "A real form can lie above another if it is made at high pressure or temperature. DFT can also misrank two forms, as r²SCAN puts rutile above anatase, and hcp Co above bcc.", "Tm is calculated as trivalent, with its 4f electrons held in the core, so their moment and levels are left out. Its PAW file is pslibrary's, regenerated with an added f projector that was set by agreement with VASP.", "The ground state's values with spin–orbit coupling are our DFT code's without it, plus the changes that VASP finds in r²SCAN, since our DFT code can't add it with our PAW files that hold 4f electrons in the core."], "caution": "The crystal's structure or ground state is in some doubt; see the notes after the results.", "structure": {"cell": {"a": 6.885, "b": 4.233, "c": 7.392}, "sites": [["Tm", "4c", 0.0036, 0.25, 0.2018], ["Pt", "4c", 0.2986, 0.25, 0.9151], ["Si", "4c", 0.1876, 0.25, 0.5888]], "relaxed_in": "r²SCAN", "starting_structure": "a calculated one from the Materials Project", "slab": {"atoms": 24, "thickness_A": 13.8, "surface_cell": {"a": 4.23, "b": 7.39, "gamma": 90.0}}}, "values": {"surface_energy_J_per_m2": 1.75, "work_function_eV": 2.57, "tensile_surface_stress_averaged_over_directions_N_per_m": 1.1, "outer_atoms_move_out_from_slab_middle_A": {"Tm": -0.3}}, "ground_state": {"method": "r²SCAN", "program": "our DFT code", "energy_above_hull_meV_per_atom": 6, "magnetic_order_without_4f_moments": "none"}, "notes_on_the_results": {"notes": ["Another cut of this face gives 1.79 J/m², as the mean of its two sides.", "The remaining notes are on the crystal's structure and ground state.", "The crystal lies 6 meV per atom above another structure of this formula, one built by analogy with a form of YPdSi, in space group Pmmn."]}, "run_times": {"this_property": ["The learned potential PET-OMat, first guess at the structure, which DFT may not use (12 atoms): 7 s on 4 vCPUs (AMD EPYC).", "The learned potential PET-OMat, screening and relaxations of candidate slabs, 3 runs (at most 112 atoms): from 34 s (1 face) to 3.0 min (14 faces) on 16 vCPUs, summing to 4.2 min.", "Our DFT code, r²SCAN relaxation in a fixed cell, 4 runs (cell with vacuum): from 16 s (24 atoms, 54 k-points, 5 steps) to 66 s (24 atoms, 45 k-points, 5 steps) on 16 vCPUs, summing to 2.4 min.", "Our DFT code, r²SCAN single point, 7 runs: from 9 s (12 atoms, 936 k-points) to 81 s (24 atoms, 104 k-points, cell with vacuum) on 16 vCPUs, summing to 3.9 min.", "Together these used 2.8 vCPU-hours.", "These runs were for 4 cuts of its faces together."]}}